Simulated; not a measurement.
{"formula": "CsGdHgSe3", "space_group": "Cmcm", "property": "relaxed structure and formation energy", "method": {"name": "r²SCAN+rVV10", "program": "dft", "known_error": "On compounds with a large volume per atom in our tests, it missed measured formation enthalpies by 0.06 eV per atom and volumes by 1.7% on average. Its competing phases and elements may have used one too. Put on one zero, their energies agreed within 0.13 meV per atom in nine of ten, but about one magnetic run in fifty ended in another state."}, "notes": ["A learned potential took the relaxation's first steps, and DFT finished it. No distortion of lower symmetry was looked for, except any that an order of spins or orbitals brings, so the crystal may be unstable against one.", "The values with spin–orbit coupling rest on a further run, with no atom moved and the spins started along c. All the others leave it out.", "The hull is built from a list of measured and predicted phases of these elements, in the same method. Most of those were relaxed by a learned potential and then loosely by DFT, which in a few left the potential's cell as it was.", "A label such as Se1 counts that element's sites, in the structure's order.", "Our list of phases has no other structure of this formula, so none was compared.", "Its gap is called direct or indirect in the zone of the magnetic cell, which is twice as large as the crystal's primitive cell and folds its bands.", "The gap in r²SCAN+rVV10 is typically 20 to 30% too narrow, by our tests.", "r²SCAN+rVV10 can choose the wrong magnetic order, or give one to a crystal that really has none."], "values": {"formation_energy_eV_per_atom": -1.45, "energy_above_hull_meV_per_atom": 0, "cohesive_energy_eV_per_atom": 3.77, "band_gap_eV": 1.85, "gap_is_direct": true, "least_direct_gap_eV": 1.85, "density_g_per_cm3": 6.45, "volume_Å3_per_atom": 31.22, "magnetic_order": "antiferromagnetic", "kind_of_order_is_decided_in_this_method": true, "net_moment_μB_per_formula_unit": 0.0, "formation_energy_with_spin_orbit_eV_per_atom": -1.458, "band_gap_with_spin_orbit_eV": 1.75, "dimensions_of_bonding": 3, "is_polar": false, "nearest_neighbours_Å": {"Hg–Se": 2.6, "Gd–Se": 2.93, "Cs–Se": 3.6}, "neighbours": {"Cs": "8 Se (2 at 3.60, 2 at 3.76 and 4 at 3.78 Å)", "Gd": "6 Se at 2.93 Å [GdSe₆ octahedron, angles 86 to 94°]", "Hg": "4 Se (2 at 2.60 and 2 at 2.74 Å) [HgSe₄ tetrahedron, angles 102 to 125°]", "Se1": "2 Hg at 2.74 Å, 2 Gd at 2.93 Å and 2 Cs at 3.60 Å", "Se2": "1 Hg at 2.60 Å, 2 Gd at 2.93 Å and 3 Cs (1 at 3.76 and 2 at 3.78 Å)"}, "shortest_distances_of_other_pairs_Å": {"Gd–Hg": 3.58, "Cs–Hg": 3.93}, "lowest_mixture_of_other_formulas": [{"formula": "CsGd3Se5", "space_group": "Pnma", "share_of_atoms": 0.5, "formation_energy_eV_per_atom": -2.101, "structure_is_by_analogy": true}, {"formula": "Cs2Hg3Se4", "space_group": "Ibam", "share_of_atoms": 0.5, "formation_energy_eV_per_atom": -0.754, "structure_is_from": "the Materials Project"}], "energy_above_that_mixture_meV_per_atom": -22}, "measured": ["Measured at 153 K: a = 4.276 Å, b = 15.877 Å and c = 11.114 Å (Mitchell et al., Inorganic Chemistry, 2003; COD 4313801). The relaxed volume is 0.7% smaller. In the measured cell, the relaxed fractional coordinates put every atom within 0.03 Å of its measured place.", "Measured: band gap 2.53 eV (orthorhombic, single crystal, (001) face).", "Measured: band gap 2.54 eV (orthorhombic, single crystal, (010) face).", "Measured: density 6.405 g/cm³ (orthorhombic, 153 K, calculated from X-ray cell).", "Measured: volume 30.58 Å³/atom (153 K, diffraction).", "Measured: volume 31.44 Å³/atom (153 K, diffraction)."], "structure": {"cell": {"a": 4.27, "b": 15.812, "c": 11.096}, "sites": [["Cs", "4c", 0, 0.2564, 0.25], ["Gd", "4a", 0, 0, 0], ["Hg", "4c", 0, 0.5479, 0.25], ["Se", "4c", 0, 0.9395, 0.25], ["Se", "8f", 0, 0.3768, 0.5421]], "relaxed_in": "r²SCAN+rVV10", "before_relaxation": {"source": "a measured one from the Crystallography Open Database", "space_group": "Cmcm", "cell": {"a": 4.276, "b": 15.877, "c": 11.114}, "sites": [["Cs", "4c", 0, 0.2566, 0.25], ["Gd", "4a", 0, 0, 0], ["Hg", "4c", 0, 0.546, 0.25], ["Se", "4c", 0, 0.9392, 0.25], ["Se", "8f", 0, 0.3772, 0.544]]}}, "notes_on_the_results": {"notes": ["Through its 6 Se, Gd shares edges with 2 Gd and 4 Hg, and corners with 2 Gd (Gd–Se–Gd 142°). Through its 4 Se, Hg shares edges with 4 Gd, and corners with 2 Hg (Hg–Se–Hg 102°). That count leaves out Cs.", "The formation energy is relative to bcc Cs, ferromagnetic hcp Gd, solid Hg and trigonal Se.", "The relaxed crystal is itself among the listed phases, one from the Materials Project, and the Materials Project or the COD lists a sample in its space group."]}, "run_times": {"relaxation_and_ground_state": ["r²SCAN+rVV10 single point, 7 runs (spin-polarised): from 11 s (12 atoms, 24 k-points, light settings) to 35 s (12 atoms, 24 k-points) on 4 vCPUs, summing to 2.9 min.", "r²SCAN+rVV10 single point, 8 runs (spin-polarised): from 9 s (24 atoms, 12 k-points, light settings) to 26 s (12 atoms, 144 k-points) on 16 vCPUs, summing to 2.1 min.", "r²SCAN+rVV10 relaxation (12 atoms, 24 k-points, spin-polarised, 7 steps): 14 s on 16 vCPUs (AMD EPYC).", "r²SCAN+rVV10 single point with band energies, 3 runs (24 atoms, spin-polarised): from 19 s (8 k-points, bands at 12 k-points) to 52 s (72 k-points, bands at 50 k-points) on 16 vCPUs (AMD EPYC), summing to 92 s.", "r²SCAN+rVV10+SOC single point with band energies (24 atoms, 8 k-points, bands at 12 k-points): 9.6 min on 16 vCPUs (AMD EPYC).", "Together these used 3.8 vCPU-hours."]}}